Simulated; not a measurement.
{"series": "A molecule parts over two of the surface's atoms (the etchant: HCl; the surface: GaN(10-10), with one NH₂ on each top Ga and one H on each top N; the atoms to which its halves are drawn: Ga and NH₂)", "what_changes": "the proton's relay", "about": "These values are gathered from the members' own records, and the series may have further members that aren't given here. A pair of members is compared in the methods that have both. The methods disagree on it if two put it in opposite orders, each by more than any stated margin, and it's otherwise too close to tell if one is within that margin. Signs are counted likewise. A percentage is null where the mean size is within the margin. Agreement between methods doesn't show that they're right.", "quantities": [{"quantity": "the reaction energy, in eV", "methods_and_checks": ["Plane-wave PAW DFT on slabs in VASP 6.6.1, with no zero-point terms. A learned potential proposed the structures, r²SCAN+rVV10 converged them, and any other method is a single point on those. This sort of step hasn't been checked against measurements. Where 17 saddles from the same search were set against experiments, mostly for small molecules on silicon and metals, r²SCAN+rVV10's energy from the gas was off by 0.38 eV on average (70% of their mean size), and too low in 16. These checks, and any counts of repeated searches, are from calculations in our DFT code, another code. The quickest 26 of 28 steps that were searched afresh in both codes had the same sort of outcome, though in one a search found only a part of the path. Their r²SCAN+rVV10 barriers and other energies differed by a mean 0.018 eV (under 2%), and by at most 0.05 eV but for two reaction energies (0.13 and 0.28 eV), whose searches probably found different products. The other 2 weren't compared. RPBE has no dispersion term, so can put a state that dispersion binds, as it does a large adsorbed molecule, far too high. The methods' agreement is therefore also counted without it. A relay comes back unchanged, so it can't change this energy. Any differences here only show which forms of the surface and the product each case's search found."], "members": [{"member": "H₂O", "note": "Its own record lists a doubt.", "r²SCAN+rVV10": -1.14, "HSE06-D3(BJ)": -1.2, "rev-vdW-DF2": -1.09, "RPBE": -1.06}, {"member": "none", "note": "Its own record lists a doubt. It's to the lowest product found. The path's own is -0.99 eV in r²SCAN+rVV10.", "r²SCAN+rVV10": -1.14, "HSE06-D3(BJ)": -1.2, "rev-vdW-DF2": -1.09, "RPBE": -1.06}], "agreement": {"margin": 0.03, "all methods but RPBE": {"on_each_member's_sign": {"agree": 2, "disagree": 0}, "on_each_pair's_order": {"agree": 0, "disagree": 0, "too_close_to_tell": 1}}, "all methods": {"on_each_member's_sign": {"agree": 2, "disagree": 0}, "on_each_pair's_order": {"agree": 0, "disagree": 0, "too_close_to_tell": 1}}, "HSE06-D3(BJ) against r²SCAN+rVV10": {"on_each_member's_sign": {"agree": 2, "disagree": 0}, "on_each_pair's_order": {"agree": 0, "disagree": 0, "too_close_to_tell": 1}, "mean_difference": -0.06, "mean_absolute_difference_as_percent_of_the_mean_size": 5.3, "mean_absolute_difference_in_changes_between_members_as_percent_of_their_mean_size": null}, "rev-vdW-DF2 against r²SCAN+rVV10": {"on_each_member's_sign": {"agree": 2, "disagree": 0}, "on_each_pair's_order": {"agree": 0, "disagree": 0, "too_close_to_tell": 1}, "mean_difference": 0.05, "mean_absolute_difference_as_percent_of_the_mean_size": 4.4, "mean_absolute_difference_in_changes_between_members_as_percent_of_their_mean_size": null}, "RPBE against r²SCAN+rVV10": {"on_each_member's_sign": {"agree": 2, "disagree": 0}, "on_each_pair's_order": {"agree": 0, "disagree": 0, "too_close_to_tell": 1}, "mean_difference": 0.08, "mean_absolute_difference_as_percent_of_the_mean_size": 7.0, "mean_absolute_difference_in_changes_between_members_as_percent_of_their_mean_size": null}}}]}